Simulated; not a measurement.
{"formula": "Bi2ZnO6", "space_group": "P-31m", "property": "refractive index and optical absorption", "method": {"name": "r²SCAN by independent particles, moved to HSE06's gap, without excitons, local fields, phonons or spin–orbit coupling", "program": "dft", "known_error": "In our tests on 54 crystals with direct gaps over 1.2 eV, it missed the refractive index measured below the gap by 3% on average, while Abbe numbers were about a quarter too high, and absorption near the edge was often only half the measured."}, "notes": ["The onsets share the error of HSE06's gap. In our tests on 31 oxides and halides of Zn, Cd, Ga, In, Ge, Sn or Sb, HSE06's gap was nearly always narrower than the measured one, by 0.55 eV on average.", "The remaining notes are on the crystal's structure and ground state.", "The gap of an oxide of Zn, Cd, In or tetravalent Sn in r²SCAN is often half the real one."], "caution": "Some of these results are doubtful; see the notes after them.", "structure": {"cell": {"a": 5.451, "c": 4.469}, "sites": [["Bi", "2c", "1/3", "2/3", 0], ["Zn", "1b", 0, 0, 0.5], ["O", "6k", 0.3397, 0, 0.2492]], "relaxed_in": "r²SCAN", "starting_structure": "a calculated one from the Alexandria database"}, "values": {"refractive_index_at_long_wavelengths": 2.4, "electronic_permittivity": 5.77, "refractive_index_at_589_nm": 2.46, "refractive_index_at_589_nm_by_polarisation": {"across c": 2.57, "along c": 2.22}, "birefringence_at_long_wavelengths": 0.042, "birefringence_at_589_nm": 0.355, "abbe_number": null, "onset_of_direct_absorption_at_1_per_μm_eV": 1.18, "onset_above_band_gap_eV": 0.02, "onset_of_direct_absorption_at_10_per_μm_eV": 3.22, "direct_absorption_at_589_nm_per_μm": 6.2, "efficiency_of_an_ideal_solar_cell_0.5_μm_thick_by_direct_absorption_percent": 31.8}, "ground_state": {"method": "r²SCAN", "program": "dft", "energy_above_hull_meV_per_atom": 162, "magnetic_order": "none"}, "notes_on_the_results": {"notes": ["Every transition is moved up by 0.96 eV, which makes the least direct gap 1.18 eV, as in HSE06. That is also its band gap, to within 0.02 eV.", "The transition across r²SCAN's least direct gap, at Γ, is allowed: its Kane energy 2|p|²/m is 1.10 eV, as a mean over polarisations (0.00 across c and 3.3 along c).", "Some polarisation reaches 1 per μm at 1.18 eV, and at 1.65 eV all of them do, a spread of 0.47 eV. By axis, it is first reached at 1.65 eV across c and 1.18 eV along c.", "Up to 8 eV, the mean ε₂, smoothed by 0.1 eV, has peaks of 4.7 at 4.3 eV and 3.1 at 5.5 eV.", "Light of 589 nm lies above the direct gap, so the index there is the real part of a complex one, which we haven't tested and which can change fast with the wavelength. The mean index doesn't rise from 656 nm to 486, where it is 2.51 and 2.43, so it has no Abbe number.", "Sunlight (AM1.5G) offers 42.1 mA/cm² above the band gap of 1.16 eV, of which a film 500 nm thick on a mirror, with no reflection at its front, absorbs 40.0. With only the radiative loss of a perfect absorber with that gap, a film's efficiency would be 31.8%. That is as uncertain as the absorption near the edge.", "The shift exceeds the gap that it corrects, so the strength of the absorption near the edge is uncertain. If p, d or f levels of Bi form a band edge, spin–orbit coupling mixes them, which can shrink the spread between polarisations.", "The remaining notes are on the crystal's structure and ground state.", "Another structure of this formula, one built by analogy with a form of Bi₂MgO₆, in space group P4_2/mnm, lies 114 meV per atom below the crystal."]}, "run_times": {"this_property": ["HSE06 single point with band energies (9 atoms, 150 k-points, bands at 4 k-points): 18 s on 16 vCPUs (AMD EPYC).", "r²SCAN single point with independent-particle optics (9 atoms, 324 k-points, 66 bands, k·p interpolation between the k-points): 31 s on 4 vCPUs (AMD EPYC).", "r²SCAN single point with independent-particle optics (9 atoms, 324 k-points, 1 k-point for the optics, 11 empty bands): 11 s on 4 vCPUs (AMD EPYC).", "Together these used 7.6 vCPU-minutes."]}}